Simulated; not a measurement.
{"formula": "CeAgNSe", "space_group": "P4/nmm", "property": "spin–orbit splittings at the band edges", "method": {"name": "r²SCAN with spin–orbit coupling", "program": "dft", "known_error": "In our tests on 11 semiconductors with no atom heavier than tellurium, r²SCAN's split-off energies were typically 5% under the measured ones (in Carrier and Wei, arXiv:cond-mat/0403409), while its gaps are usually too narrow, and its spin splittings have had only one test against measurement (Sakano et al., arXiv:1205.3005)."}, "notes": ["The bands, and so the gap, were made self-consistent with spin–orbit coupling, with no atom moved.", "The crystal has an inversion, which with time reversal keeps every level twofold, so no band's spins are split.", "Coordinates of k are in the reciprocal axes of the conventional cell.", "The remaining notes are on the crystal's structure and ground state.", "r²SCAN puts Cu's and Ag's filled d levels too high, so such a compound's gap is typically 0.6 to 1.1 eV too narrow, and can close."], "values": {"r²SCAN_gap_without_the_coupling_eV": 0.82, "r²SCAN_gap_with_the_coupling_eV": 0.67, "valence_top_at": "Γ", "conduction_bottom_at": "near k = (0.5, 0.08, 0.5)", "valence_spin_splitting_meV": 0, "valence_spin_splitting_coefficient_α_eV_Å": 0, "conduction_spin_splitting_meV": 0, "conduction_spin_splitting_coefficient_α_eV_Å": 0}, "structure": {"origin_choice": 2, "cell": {"a": 4.007, "c": 9.441}, "sites": [["Ag", "2a", 0.75, 0.25, 0], ["Ce", "2c", 0.25, 0.25, 0.382], ["N", "2b", 0.75, 0.25, 0.5], ["Se", "2c", 0.25, 0.25, 0.7973]], "relaxed_in": "r²SCAN", "starting_structure": "a calculated one, made by putting other elements into a structure from the Materials Project or the Crystallography Open Database and relaxing it with the learned potential PET-OMat"}, "ground_state": {"method": "r²SCAN", "program": "dft", "energy_above_hull_meV_per_atom": 36, "magnetic_order": "none"}, "notes_on_the_results": {"notes": ["Without the coupling, neither edge is a threefold level that lies clear of the other bands, so no split-off energy is given."]}, "run_times": {"this_property": ["r²SCAN+SOC single point with band energies (8 atoms, 100 k-points, with a search for the band edges over many further k-points): 11 s on 16 vCPUs (Intel Xeon)."]}}